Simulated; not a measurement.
{"formula": "LaNpO5", "space_group": "C2/c", "property": "refractive index and optical absorption", "method": {"name": "r²SCAN by independent particles, moved to HSE06's gap, without excitons, local fields, phonons or spin–orbit coupling", "program": "dft", "known_error": "In our tests on 54 crystals with direct gaps over 1.2 eV, it missed the refractive index measured below the gap by 3% on average, while Abbe numbers were about a quarter too high, and absorption near the edge was often only half the measured."}, "notes": ["The onsets share the error of HSE06's gap. In our three tests on gaps that end in an empty f level, HSE06 without spin–orbit coupling lay 0 to 1.1 eV above the measured optical gap.", "Coordinates of k are in the reciprocal axes of the conventional cell.", "The remaining notes are on the crystal's structure and ground state.", "Where empty 5f levels set the gap, that in r²SCAN can be far narrower than a hybrid functional's, and we haven't tested it against measurement.", "With spin–orbit coupling a gap in r²SCAN is usually too narrow, so it needn't be nearer the real one than the gap without."], "caution": "Some of these results are doubtful; see the notes after them.", "values": {"refractive_index_at_long_wavelengths": 2.08, "electronic_permittivity": 4.33, "refractive_index_at_589_nm": 2.16, "refractive_index_at_589_nm_by_polarisation": {"along c": 2.1, "perpendicular to the bc plane": 2.15, "along b": 2.24}, "birefringence_at_long_wavelengths": 0.139, "birefringence_at_589_nm": 0.14, "abbe_number": 17, "onset_of_direct_absorption_at_1_per_μm_eV": 3.31, "onset_above_band_gap_eV": 0.25, "onset_of_direct_absorption_at_10_per_μm_eV": 3.97, "direct_absorption_at_589_nm_per_μm": 0, "efficiency_of_an_ideal_solar_cell_0.5_μm_thick_by_direct_absorption_percent": 2.2}, "structure": {"cell": {"a": 9.521, "b": 6.738, "c": 8.246, "beta": 115.68}, "sites": [["La", "4e", 0, 0.4559, 0.25], ["Np", "4a", 0, 0, 0], ["O", "4e", 0, 0.0969, 0.25], ["O", "8f", 0.0049, 0.2932, 0.9678], ["O", "8f", 0.2185, 0.0082, 0.6112]], "relaxed_in": "r²SCAN", "starting_structure": "a guess, made by putting other elements into another crystal's structure, and relaxing or resizing it with learned potentials"}, "ground_state": {"method": "r²SCAN", "program": "dft", "energy_above_hull_meV_per_atom": 9, "magnetic_order": "none"}, "notes_on_the_results": {"notes": ["Every transition is moved up by 1.66 eV, which makes the least direct gap 3.07 eV, as in HSE06. That is also its band gap, to within 0.02 eV.", "The transition across r²SCAN's least direct gap, at a point near k = (0.54, 0, 0.01), is forbidden or nearly so: its Kane energy 2|p|²/m is under 0.01 eV. No transition at that point up to 3.0 eV higher has a mean Kane energy of 1 eV.", "Some polarisation reaches 1 per μm at 3.28 eV, and at 3.94 eV all of them do, a spread of 0.66 eV. The first polarisation lies along c and the last perpendicular to the bc plane, 89° apart. In between, the strongest absorption falls back to 2.0 per μm, at 3.82 eV.", "Up to 10 eV, the mean ε₂, smoothed by 0.1 eV, has 6 peaks, of which the lowest in energy and the most prominent are 0.48 at 3.5 eV, 3.9 at 4.9 eV, 4.6 at 7.4 eV and 4.7 at 9.0 eV.", "Sunlight (AM1.5G) offers 1.5 mA/cm² above the band gap of 3.06 eV, of which a film 500 nm thick on a mirror, with no reflection at its front, absorbs 0.9. With only the radiative loss of a perfect absorber with that gap, a film's efficiency would be 2.2%. That is as uncertain as the absorption near the edge.", "The shift exceeds the gap that it corrects, so the strength of the absorption near the edge is uncertain. With an empty 5f shell, the real absorption can begin far under HSE06's gap. UO₃'s begins about 1 eV under it (Wei et al., Chem. Sci. 16, 6744, 2025), and uranyl salts absorb from 2.5 eV (Skrodzki et al., Sci. Rep. 8, 11629, 2018), though our HSE06 gives UO₂F₂ a gap of 5.0 eV. If p, d or f levels of Np form a band edge, spin–orbit coupling mixes them, which can brighten a weak or forbidden transition, though not one that parity forbids, and can shrink the spread between polarisations. r²SCAN misplaces the f levels of La and Np, so the transitions from or to them are unreliable.", "Spin–orbit coupling, which is left out, narrows the least direct gap by 0.45 eV, and may move the onsets by as much. The Abbe number would be lower, with the edge so near to blue light. A solar cell's efficiency could be far from this one."]}, "run_times": {"this_property": ["HSE06 single point with band energies (14 atoms, 64 k-points, bands at 6 k-points): 4.3 min on 16 vCPUs (Intel Xeon).", "r²SCAN single point with independent-particle optics, 2 runs (14 atoms, 75 k-points): 44 s (1 k-point for the optics, 68 empty bands) and 10 min (97 empty bands, k·p interpolation between the k-points) on 4 vCPUs (Intel Xeon).", "Together these used 1.9 vCPU-hours."]}}